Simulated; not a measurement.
{"formula": "La2NiAuZn", "space_group": "P2_1/m", "property": "optical response and colour of a metal", "method": {"name": "r²SCAN", "program": "dft", "known_error": "In our tests on 21 metals, its reflectance near 633 nm missed the measured one by 4 percentage points in the median, but by 19 to 28 in copper, TiN and AuAl₂, and in an earlier test by 38 in VN."}, "notes": ["The spectrum is that of independent particles, without local fields or spin–orbit coupling. The free electrons' damping isn't calculated, but taken as 0.1 eV. The transitions between bands are smeared by 0.1 eV, and their lifetimes, which would smooth peaks and dips, are left out.", "A reflectance is a flat surface's at normal incidence, and the colour is that of its mirror reflection in daylight. They and ε are means over polarisations. The film is free-standing and has that mean ε, and the sunlight is AM1.5G. The sphere is far smaller than the wavelength, and a value for a range is a mean over photon energy.", "r²SCAN puts the filled d bands of Au too high, so any transitions from them begin too low, in a true metal by some tenths of an eV. r²SCAN misplaces the f levels of La, so the transitions from or to them are unreliable.", "The lowest plasmon is taken as the first energy at which ε₁ rises through zero with an ε₂ under 2, or under 5 if that zero is sharp. The strongest peak of energy loss can lie far higher. Over 8 eV ε₁ often grazes zero, so the plasmon can be many eV wide, and another zero could have counted. Its energy hasn't been tested against measurement."], "values": {"unscreened_plasma_energy_of_free_electrons_eV": 3.01, "least_unscreened_plasma_energy_over_polarisations_eV": 2.48, "polarisation_of_plasmon_and_onset": "in the direction in which the crystal conducts best", "lowest_plasmon_eV": 11.81, "interband_onset_eV": null, "reflectance_percent": {"450 nm": 50, "550 nm": 57, "633 nm": 56, "650 nm": 56}, "permittivity_at_633_nm": {"ε1": -2.9, "ε2": 18}, "interband_ε2": {"0.5 eV": 81, "0.75 eV": 52, "1 eV": 40, "1.25 eV": 29, "1.5 eV": 21, "2 eV": 18, "3 eV": 11, "5 eV": 6.8}, "plasmonic_quality_−ε1/ε2_at_633_nm": 0.16, "colour_CIELAB": {"L*": 80, "a*": -2, "b*": 5, "C*": 5}, "sunlight_absorbed_by_an_opaque_piece_percent": 39, "daylight_through_a_10_nm_film_percent": 26, "width_of_hyperbolic_range_eV": 0.0, "absorption_of_a_small_sphere_in_water_um2_per_um3": {"400 to 700 nm": 19, "700 to 1350 nm": 5.6}, "mean_interband_ε2_from_800_to_2500_nm": 42}, "structure": {"cell": {"a": 7.461, "b": 4.501, "c": 7.391, "beta": 112.13}, "sites": [["La", "2e", 0.0407, 0.25, 0.2102], ["La", "2e", 0.6473, 0.25, 0.3717], ["Ni", "2e", 0.0745, 0.25, 0.5905], ["Au", "2e", 0.6553, 0.25, 0.8347], ["Zn", "2e", 0.3229, 0.25, 0.9317]], "relaxed_in": "r²SCAN", "starting_structure": "a calculated one from the Alexandria database"}, "ground_state": {"method": "r²SCAN", "program": "dft", "energy_above_hull_meV_per_atom": 25, "magnetic_order": "none"}, "notes_on_the_results": {"notes": ["The free electrons' plasma energy is 3.01 eV (3.4 along b, 3.1 at 24° from c and 2.5 at 46° from a). The plasmon is given for light polarised in the direction in which the crystal conducts best. That polarisation's ε₁ first rises through zero at 3.78 eV, but with an ε₂ of 7.5 that is too damped to count as a plasmon. The lowest zero that is sharp, or has little loss, is the plasmon at 11.81 eV.", "For light polarised in the direction in which the crystal conducts best, the ε₂ of the transitions between bands is already over 1 at 0.3 eV, the lowest energy that is looked at, so no onset is given. A clear window, in which it stays under 1 just above the plasmon, is looked for only where the plasmon lies under 5 eV.", "At 633 nm, depending on the polarisation, the reflectance runs from 53 to 60%, a contrast of 7 points.", "The absorption of a small sphere of it in water has no strong, clear peak between 0.5 and 5 eV, but rises to 70 μm² per μm³ by 5 eV. The sphere's plasmon needs ε₁ near −3.5 and a small ε₂.", "From 0.57 eV to 0.81 eV, ε₁ is negative for one polarisation and positive for another, and that is the widest of several such stretches. But to count as hyperbolic it has to be larger in size than ε₂ in both, and no such range is 0.05 eV wide. Within that stretch it comes nearest at 0.68 eV, where ε is −39 + 68i along b and 3.5 + 66i at 50° from a."]}, "run_times": {"this_property": ["r²SCAN single point with independent-particle optics (10 atoms, 280 k-points, 140-point k-mesh for the optics, 195 bands, k·p interpolation between the k-points): 55 s on 16 vCPUs (AMD EPYC)."]}}